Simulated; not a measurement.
{"formula": "Sr3GeO5", "space_group": "P4/ncc", "property": "point defect", "of": {"defect": "Al on Ge's site"}, "method": {"name": "HSE06 supercell at one k-point, with the atoms held where r²SCAN left them after a search in PBEsol, and corrected for its size", "program": "VASP 6.6.1, with our DFT code for the band gap and the permittivities, and pydefect 0.10.1 for the correction", "known_error": "Only two deep acceptors' levels were checked, which were 0.06 and 0.13 eV deeper than measured; it binds localised holes less deeply than our study in r²SCAN, by up to 2 eV in the widest gaps."}, "notes": ["Charges from +1 to −1 were calculated, in a supercell of 72 atoms whose images lie 10.0 Å apart. There, at one mean-value k-point, away from Γ, VASP relaxed ten defect structures with PBEsol, and then, with r²SCAN, the best at each charge that the defect held. A relaxation stops, often at its first step in the second functional, once it is predicted to gain under 4 meV more in the first or 8 meV in the second, and that gain is counted. One that runs out of steps may have up to 50 meV left. The size correction (after Kumagai and Oba) uses a static permittivity of 11.0 to 14.0 by axis.", "Only the nearest neighbours are listed, so longer bonds may be left out.", "The remaining notes are on the crystal's structure and ground state.", "The gap in r²SCAN is typically 20 to 30% too narrow, by our tests."], "caution": "Some of these results are doubtful; see the notes after them.", "structure": {"origin_choice": 2, "cell": {"a": 7.073, "c": 11.117}, "sites": [["Sr", "4c", 0.25, 0.25, -0.0114], ["Sr", "8f", 0.0559, 0.9441, 0.25], ["Ge", "4b", 0.75, 0.25, 0], ["O", "4c", 0.25, 0.25, 0.2079], ["O", "16g", 0.163, 0.5755, 0.4023]], "relaxed_in": "r²SCAN", "starting_structure": "a calculated one from the Materials Project"}, "values": {"host_band_gap_eV": 4.62, "stable_charges": [0, -1], "further_charges_may_be_stable": true, "transition_levels": [{"charges": "0/-1", "above_valence_band_eV": null, "below_conduction_band_eV": null}]}, "ground_state": {"method": "r²SCAN", "program": "our DFT code", "energy_above_hull_meV_per_atom": 6, "magnetic_order": "none"}, "notes_on_the_results": {"notes": ["VASP then ran HSE06 on two of the defect's structures and on the perfect cell, with the atoms held. Those are the states that were stable in r²SCAN or might become so, and the hybrid hasn't tested any other charge. The valence-band top is the perfect cell's highest level, moved by r²SCAN's step from its k-point to the true top, and the gap of 4.6 eV is HSE06's by our DFT code.", "As the Fermi level rises through the gap, the defect's charge goes from 0 to −1. (0/−1) isn't settled: at a charge of 0, the study in r²SCAN, with self-interaction taken out, traps its hole, and the hybrid binds it less than that study does, and by under 0.6 eV if at all, on a structure from that study. It isn't known whether the defect can turn positive.", "Counting from the valence-band top, the study from r²SCAN's energies, in the same gap, has (0/−1) at 1.07 eV. That study's energy at a charge of 0 isn't plain r²SCAN's, whose self-interaction tends to spread a carrier. The trapped hole's energy is taken from its orbital, as calculated in the same structure without that carrier.", "At a charge of −1, it has 4 O at 1.76 Å, where Ge had 4 O at 1.76 Å.", "With self-interaction taken out, the study in r²SCAN traps a hole 1.07 eV from the valence-band top, at a charge of 0. Methods can differ by half an eV or more on such a carrier, even on one structure.", "These further numbers aren't settled. A state at a charge of 0 isn't counted, since a carrier is bound less than in r²SCAN with its self-interaction taken out. If it is counted, then by HSE06's own states, at 0 and −1, (0/−1) lies 0.59 eV above the valence-band top.", "No starting structure put a second hole into the first one's distortion, so a state with two may lie lower than any here, which would deepen its level or add one.", "HSE06 often makes so wide a gap too narrow, by a few tenths of an eV or, in the widest, by over 2 eV, so levels may lie further from one edge or both than is given, and one just inside the true gap may be missed.", "The remaining notes are on the crystal's structure and ground state.", "The crystal's relaxation moved far from the starting structure."]}, "run_times": {"this_property": ["Our DFT code, r²SCAN single point (36 atoms, 16 k-points): 11 s on 4 vCPUs (AMD EPYC).", "Our DFT code, HSE06 single point with band energies (36 atoms, 18 k-points, bands at 1 k-point): 2.1 min on 16 vCPUs (AMD EPYC).", "Our DFT code, r²SCAN single point with band energies (36 atoms, 32 k-points, bands at 4 k-points): 17 s on 4 vCPUs (AMD EPYC).", "Our DFT code, r²SCAN DFPT Γ-point phonons, permittivity and Born charges with their ground state (36 atoms, 16 k-points, further k-points of its own for the field's response): 82 s on 16 vCPUs (AMD EPYC).", "pydefect, finite-size charge corrections, 16 runs: 2 to 3 s each on 4 vCPUs, summing to 33 s.", "Its runs, timed or not, include those on the perfect crystal, and the semilocal search for the defect's structures."]}}